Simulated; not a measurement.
{"formula": "EuPd2Si2", "space_group": "I4/mmm", "property": "the optical frequencies, with the atoms that move in each", "method": {"name": "lattice dynamics at Γ, starting from the crystal as relaxed in r²SCAN", "program": "our DFT code", "run_in": "r²SCAN", "as_run": ["Our DFT code calculated the vibrations at Γ from displacements in r²SCAN, for the relaxed crystal, in its magnetic order."], "in_general": "The harmonic frequencies at the zone centre of the primitive cell are calculated in the ground state's own method and magnetic order, for a metal or an insulator. They leave out the longitudinal shift, anharmonicity and the rest of the zone, so they can't show that a crystal is stable. Against 15 or more crystals' measurements, r²SCAN's and HSE06's highest frequency was typically 2 or 3% off, more if soft. Our DFT code gives the force constants, or VASP the forces on displaced atoms, from which our own scripts take them. The scripts impose the crystal's symmetry and the acoustic sum rule, and find the modes."}, "notes": ["Our DFT code calculated the vibrations at Γ from displacements in r²SCAN, for the relaxed crystal, in its magnetic order."], "structure": {"cell": {"a": 4.227, "c": 9.949}, "sites": [["Eu", "2a", 0, 0, 0], ["Pd", "4d", 0, 0.5, 0.25], ["Si", "4e", 0, 0, 0.3786]], "relaxed_in": "r²SCAN", "starting_structure": "a calculated one from the Materials Project"}, "values": {"lowest_optical_vibration_at_Γ_in_cm⁻¹": 110, "highest_vibration_at_Γ_without_the_longitudinal_shift_in_cm⁻¹": 353}, "notes_on_the_results": {"notes": ["Optical vibrations at Γ in cm⁻¹, each with the element that has the largest share of its kinetic energy: 110 (×2, 62% Eu), 114 (×2, 92% Pd), 115 (100% Pd), 134 (64% Eu), 263 (81% Si), 276 (×2, 86% Si), 291 (×2, 92% Si), 353 (100% Si).", "Each element's frequency in cm⁻¹, if one of its atoms moved in every primitive cell, all in step, with the other atoms held, as a root mean square over sites and directions: Eu 100, Pd 127 and Si 280. The root mean square of all the frequencies at Γ, with the three acoustic ones as zero, is 200 cm⁻¹."]}, "run_times": {"this_calculation": ["Our DFT code, r²SCAN finite-difference Γ-point phonons with their ground state (10 atoms, 486 k-points, spin-polarised): 6.3 min on 16 vCPUs (Intel Xeon)."]}}